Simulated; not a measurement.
{"material": "amorphous SiO₂/largely crystalline HfO₂ with an oxide layer of 75% Ba and 25% Dy", "family": "dipole layers between amorphous silica and largely crystalline hafnia", "design": {"dopant": "Ba", "codopant": "Dy", "share": 25}, "added_cations_1e14_per_cm2": {"Ba": 5.44, "Dy": 1.81}, "method": "Learned potentials made this structure. NEP89 quenched the two films, and PET-MAD relaxed them, and then, with every mass set to 25 u, melted the middle of the stack at 5000 K, held it at 3200 K for 4.5 ps, cooled it to 1400 K in 9 ps and then to 100 K, and relaxed it. r²SCAN in our DFT code at 500 eV (PAW, Γ point, dipole correction) then relaxed it for up to 12 steps, towards 0.12 eV/Å. Atoms tagged 0 stayed where the potentials put them, and those tagged 2 moved as one body. The undoped stacks' and crystalline oxides' values were calculated beforehand in our DFT code, with the same PAW files. A threshold shift is the vacuum step of a blank, which is the same stack with a layer of HfO₂, less this stack's. The learned potential is poor for open 4f shells, so it melted Y in place of Dy, and only the DFT relaxation tells the two apart. There Dy is trivalent, with its 4f electrons held in the core, so their levels are left out of the gap.", "check_against_measurements": "This method missed its check: for six elements, differences between mean shifts were 0.32 V off, where 0.25 was allowed and predicting no change gives 0.44. That supports a large change's direction, and not its size. The other quantities are unchecked. No measured shift was compared for Ba. Measured with Dy alone, in other stacks: about −0.25 V from a 1 nm cap, of which an unknown share reached the interface (Van Elshocht et al., Journal of Vacuum Science and Technology B 27, 209, 2009).", "limits": "There is no silicon channel, gate metal or fixed charge, and the layer was put at the interface by hand. The potentials have no explicit long-range electrostatics. PET-MAD's energies favour large dipoles more than r²SCAN's do, so it probably exaggerates differences between layers. The slab's free faces can set its gap. The melt's height is fixed by an assumed volume for each oxide, which the added thickness mostly repeats.", "note": "This is one small glass. Its step scatters from glass to glass by 0.6 to 1.2 V, depending on the layer, so only the mean of many is a prediction. A state's shares are as our DFT code divides it among the atoms, and another division would give other shares.", "caution": "Some of these results are doubtful; see the notes after them.", "zero_of_the_shifts": "The blank only adds HfO₂ to HfO₂, which should shift nothing, yet its vacuum step lies 0.26 ± 0.05 V from that of the stack with no layer, for an unknown cause. So the zero of these shifts is unsure by about that much, and those from the blank were mostly more negative than the measured ones.", "threshold_shift_of_all_cells_V": {"mean": -1.202, "standard_error": 0.08, "cells": 128, "mean_from_the_stack_with_no_layer": -0.937}, "r2SCAN": {"vacuum_step_hafnia_less_silica_eV": 0.191, "slab_gap_eV": 3.973, "highest_filled_state_shares": {"O": 0.94, "Si": 0.0, "Hf": 0.05, "Ba": 0.01, "Dy": 0.0}, "lowest_empty_state_shares": {"O": 0.65, "Si": 0.16, "Hf": 0.04, "Ba": 0.13, "Dy": 0.02}, "threshold_shift_V": -1.813, "largest_force_left_eV_per_angstrom": 0.577, "dopants": {"Ba": {"effective_coordination_number": 5.94, "oxygen_bond_angstrom": 2.704, "share_of_its_oxygens_on_Si": 0.38, "share_of_its_oxygens_on_Hf": 0.62}, "Dy": {"effective_coordination_number": 4.32, "oxygen_bond_angstrom": 2.216, "share_of_its_oxygens_on_Si": 0.4, "share_of_its_oxygens_on_Hf": 0.6}}, "Si_O_Si_bridges": 43, "oxygens_on_one_Si": 9, "O_O_bonds": 0}, "structure_from_the_learned_potentials": {"cell_angstrom": [10.5, 10.5, 29.0], "elements": "O Si O Si O O O Si Si Si Si O O O O O O O Si O O O O O O O O Si Si O O O Si Si Si Si O O O O O Si O Si Si O O Si O O O Si Si Si O O Si O O O O O O O O O O Si Si O O Si O O O O Hf O Hf O Hf O O O O O O O Hf O O O O Hf O Hf Hf Hf Hf Hf O O O O O O O O Hf Hf O O O O O O O O Hf Hf O O Hf O Hf O O Hf O Hf O Hf O O Hf O Hf O Hf Hf O Hf O O Ba O Ba O O Ba O O Ba Ba O O O Dy Dy O Ba", "tags": "11100011011101111000110011011101001011001111000111100000000100000100000112211211111112122112122122112222121111211122211212222222211211212212112211111111111111111", "positions_angstrom": [[7.229, 2.708, 13.371], [4.446, 3.798, 12.593], [6.708, 2.757, 9.639], [8.991, 2.382, 6.122], [5.299, 9.043, 7.021], [9.316, 6.219, 5.036], [5.632, 4.31, 11.54], [9.086, 0.698, 11.429], [4.609, 7.704, 7.604], [1.958, 4.945, 10.994], [6.808, 4.132, 10.482], [1.857, 9.833, 9.632], [9.418, 9.768, 7.383], [9.56, 2.117, 12.169], [7.041, 5.413, 9.516], [2.594, 6.43, 10.787], [4.285, 5.254, 9.336], [3.86, 3.095, 7.909], [1.38, 1.75, 6.481], [6.755, 5.609, 5.028], [2.888, 4.098, 12.044], [4.544, 7.773, 9.214], [10.026, 8.776, 5.035], [5.055, 3.831, 5.77], [8.282, 4.202, 11.406], [8.509, 0.969, 9.902], [8.08, 2.36, 7.476], [4.165, 6.594, 10.321], [8.609, 3.246, 12.864], [0.468, 5.015, 11.632], [10.437, 7.407, 7.234], [8.129, 10.322, 12.328], [5.292, 5.45, 5.702], [2.692, 6.386, 6.053], [2.569, 0.706, 9.167], [8.342, 5.941, 8.662], [5.023, 6.967, 11.601], [1.185, 8.449, 11.986], [0.071, 2.704, 6.394], [8.96, 0.892, 5.417], [1.953, 4.2, 9.54], [3.813, 0.925, 11.836], [9.585, 5.631, 9.632], [0.783, 9.286, 10.72], [9.948, 10.167, 5.885], [8.339, 5.241, 7.221], [8.464, 3.611, 5.203], [7.505, 1.595, 8.792], [0.094, 0.171, 11.26], [2.654, 0.572, 12.9], [4.626, 4.439, 14.024], [4.161, 2.634, 6.387], [5.199, 0.071, 7.536], [8.218, 5.172, 5.602], [0.951, 0.298, 5.883], [2.693, 2.35, 5.715], [10.4, 7.28, 5.603], [2.547, 5.174, 7.146], [3.906, 0.121, 8.514], [10.16, 8.59, 9.718], [8.208, 7.57, 8.502], [5.4, 6.366, 7.069], [3.919, 6.022, 5.019], [6.625, 0.3, 8.244], [1.715, 1.569, 8.044], [3.028, 1.539, 10.484], [4.995, 1.237, 6.41], [9.597, 8.398, 8.233], [3.162, 4.442, 8.474], [3.12, 7.67, 6.947], [1.366, 6.71, 5.201], [9.475, 5.577, 11.276], [8.431, 0.217, 15.727], [1.816, 9.696, 23.977], [1.817, 6.198, 23.981], [7.893, 2.163, 18.978], [4.408, 4.404, 19.836], [1.814, 2.695, 23.978], [7.526, 3.441, 17.422], [0.378, 6.197, 20.255], [6.371, 0.791, 19.596], [3.068, 8.895, 18.678], [5.36, 2.598, 20.304], [8.211, 7.18, 19.263], [5.478, 7.817, 18.015], [4.221, 4.448, 21.968], [6.238, 2.635, 16.204], [9.471, 4.453, 21.967], [2.967, 7.946, 23.553], [5.365, 9.665, 20.385], [0.021, 0.915, 18.024], [9.474, 7.946, 21.968], [1.503, 5.229, 17.319], [2.963, 0.946, 23.55], [6.742, 0.948, 22.164], [2.12, 7.222, 17.644], [0.381, 9.696, 22.448], [5.632, 6.197, 22.452], [4.414, 7.945, 19.783], [9.897, 7.96, 19.766], [9.468, 0.952, 21.965], [1.496, 4.448, 22.163], [9.507, 9.7, 23.916], [9.505, 2.7, 23.917], [5.582, 6.212, 20.282], [9.509, 6.198, 23.923], [0.368, 0.428, 14.535], [2.944, 0.748, 16.849], [4.156, 9.775, 16.812], [0.789, 4.449, 19.266], [6.746, 4.449, 22.162], [3.227, 6.281, 19.198], [9.743, 4.274, 18.061], [9.425, 4.23, 13.769], [4.217, 0.947, 21.967], [7.068, 6.197, 23.981], [4.258, 9.698, 23.925], [4.775, 10.182, 11.612], [10.382, 4.61, 16.044], [8.213, 0.948, 23.549], [2.993, 8.099, 16.102], [4.258, 6.195, 23.921], [8.217, 7.947, 23.552], [1.501, 7.947, 22.162], [2.964, 4.445, 23.552], [7.065, 2.7, 23.979], [6.748, 7.946, 22.163], [5.628, 2.699, 22.451], [7.067, 9.696, 23.978], [9.531, 1.004, 19.732], [0.217, 9.805, 20.334], [5.629, 9.696, 22.452], [5.792, 4.453, 18.374], [8.057, 10.187, 19.719], [0.378, 2.698, 22.448], [2.735, 3.576, 19.15], [8.215, 4.448, 23.551], [1.492, 0.947, 22.161], [10.037, 1.246, 16.137], [0.38, 6.198, 22.452], [0.39, 7.977, 18.074], [6.717, 6.367, 18.396], [4.223, 7.953, 21.97], [4.255, 2.697, 23.92], [3.462, 8.54, 13.397], [5.416, 0.396, 17.993], [6.968, 5.442, 14.315], [7.535, 5.442, 16.796], [1.039, 3.018, 15.327], [3.582, 3.16, 16.379], [5.106, 10.046, 15.084], [10.215, 6.353, 15.312], [2.537, 0.871, 19.528], [9.94, 8.488, 14.028], [8.948, 2.955, 16.051], [8.759, 6.739, 12.052], [4.586, 2.187, 12.55], [6.7, 1.02, 14.801], [1.112, 1.949, 13.372], [0.313, 2.678, 20.271], [6.713, 8.766, 10.798]]}, "structure_after_r2SCAN": {"cell_angstrom": [10.5, 10.5, 29.0], "elements": "O Si O Si O O O Si Si Si Si O O O O O O O Si O O O O O O O O Si Si O O O Si Si Si Si O O O O O Si O Si Si O O Si O O O Si Si Si O O Si O O O O O O O O O O Si Si O O Si O O O O Hf O Hf O Hf O O O O O O O Hf O O O O Hf O Hf Hf Hf Hf Hf O O O O O O O O Hf Hf O O O O O O O O Hf Hf O O Hf O Hf O O Hf O Hf O Hf O O Hf O Hf O Hf Hf O Hf O O Ba O Ba O O Ba O O Ba Ba O O O Dy Dy O Ba", "tags": "11100011011101111000110011011101001011001111000111100000000100000100000112211211111112122112122122112222121111211122211212222222211211212212112211111111111111111", "positions_angstrom": [[7.103, 2.474, 13.196], [4.345, 3.872, 12.504], [6.508, 2.756, 9.444], [8.991, 2.382, 6.122], [5.299, 9.043, 7.021], [9.316, 6.219, 5.036], [5.502, 4.184, 11.387], [9.124, 0.777, 11.378], [4.609, 7.704, 7.604], [1.866, 5.066, 10.934], [6.669, 4.111, 10.299], [1.893, 9.823, 9.612], [9.418, 9.768, 7.383], [9.532, 2.155, 12.214], [6.948, 5.423, 9.394], [2.588, 6.53, 10.711], [4.282, 5.266, 9.301], [3.86, 3.095, 7.909], [1.38, 1.75, 6.481], [6.755, 5.609, 5.028], [2.816, 4.222, 11.954], [4.55, 7.794, 9.205], [10.026, 8.776, 5.035], [5.055, 3.831, 5.77], [8.104, 4.034, 11.183], [8.472, 1.117, 9.908], [8.08, 2.36, 7.476], [4.177, 6.596, 10.272], [8.38, 3.211, 12.725], [0.419, 5.126, 11.625], [10.437, 7.407, 7.234], [8.327, 10.195, 12.185], [5.292, 5.45, 5.702], [2.692, 6.386, 6.053], [2.576, 0.719, 9.157], [8.342, 5.941, 8.662], [5.075, 6.903, 11.536], [0.99, 8.494, 11.922], [0.071, 2.704, 6.394], [8.96, 0.892, 5.417], [1.91, 4.276, 9.501], [3.928, 0.939, 11.732], [9.487, 5.572, 9.716], [0.749, 9.39, 10.67], [9.948, 10.167, 5.885], [8.339, 5.241, 7.221], [8.464, 3.611, 5.203], [7.446, 1.622, 8.768], [0.186, 0.389, 11.104], [2.776, 0.237, 12.59], [4.61, 4.67, 13.841], [4.161, 2.634, 6.387], [5.199, 0.071, 7.536], [8.218, 5.172, 5.602], [0.951, 0.298, 5.883], [2.693, 2.35, 5.715], [10.4, 7.28, 5.603], [2.547, 5.174, 7.146], [3.906, 0.121, 8.514], [10.094, 8.728, 9.701], [8.208, 7.57, 8.502], [5.4, 6.366, 7.069], [3.919, 6.022, 5.019], [6.625, 0.3, 8.244], [1.715, 1.569, 8.044], [3.012, 1.606, 10.451], [4.995, 1.237, 6.41], [9.597, 8.398, 8.233], [3.162, 4.442, 8.474], [3.12, 7.67, 6.947], [1.366, 6.71, 5.201], [9.303, 5.462, 11.421], [8.575, 0.205, 15.354], [1.803, 9.756, 23.322], [1.804, 6.259, 23.326], [7.949, 2.112, 18.371], [4.399, 4.376, 19.23], [1.802, 2.756, 23.322], [7.504, 3.527, 16.9], [0.328, 6.332, 19.585], [6.532, 0.624, 18.771], [3.004, 8.906, 18.109], [5.343, 2.592, 19.585], [8.131, 7.16, 18.704], [5.388, 7.858, 17.399], [4.208, 4.509, 21.313], [6.159, 2.566, 15.908], [9.458, 4.514, 21.312], [2.954, 8.007, 22.898], [5.34, 9.731, 19.661], [0.179, 1.105, 17.436], [9.462, 8.006, 21.313], [1.418, 5.253, 16.827], [2.95, 1.007, 22.895], [6.729, 1.009, 21.509], [1.963, 7.26, 17.157], [0.368, 9.757, 21.793], [5.619, 6.258, 21.797], [4.306, 7.931, 19.216], [9.742, 8.139, 19.13], [9.455, 1.013, 21.31], [1.483, 4.509, 21.508], [9.494, 9.761, 23.261], [9.492, 2.761, 23.262], [5.541, 6.254, 19.647], [9.496, 6.258, 23.268], [0.573, 0.459, 14.192], [3.407, 0.724, 16.425], [4.323, 9.533, 16.308], [0.745, 4.526, 18.709], [6.733, 4.51, 21.507], [3.141, 6.322, 18.657], [9.667, 4.296, 17.535], [9.088, 4.577, 13.235], [4.204, 1.008, 21.312], [7.055, 6.258, 23.326], [4.245, 9.759, 23.27], [5.148, 10.553, 11.333], [10.303, 4.69, 15.538], [8.2, 1.009, 22.894], [2.96, 7.993, 15.63], [4.245, 6.256, 23.266], [8.204, 8.008, 22.897], [1.488, 8.008, 21.506], [2.951, 4.506, 22.896], [7.052, 2.76, 23.324], [6.735, 8.007, 21.508], [5.615, 2.76, 21.796], [7.054, 9.757, 23.323], [9.628, 1.077, 19.114], [0.271, 9.897, 19.696], [5.616, 9.757, 21.797], [5.775, 4.531, 17.746], [8.217, 10.064, 19.036], [0.365, 2.759, 21.793], [2.705, 3.619, 18.575], [8.202, 4.509, 22.896], [1.479, 1.008, 21.506], [10.096, 1.41, 15.595], [0.367, 6.259, 21.797], [0.239, 8.127, 17.435], [6.654, 6.419, 17.793], [4.21, 8.014, 21.315], [4.242, 2.758, 23.265], [3.278, 8.269, 13.097], [6.004, 0.079, 17.033], [6.771, 6.014, 13.823], [7.546, 5.52, 16.203], [0.942, 3.104, 14.726], [3.594, 3.236, 15.912], [5.27, 9.526, 14.561], [10.304, 6.459, 14.884], [2.618, 0.922, 18.954], [9.835, 8.681, 13.968], [8.857, 3.042, 15.424], [8.49, 6.746, 11.882], [4.208, 2.265, 12.703], [6.641, 0.795, 14.759], [1.326, 1.846, 12.879], [0.307, 2.723, 19.669], [6.811, 8.785, 10.701]]}, "notes_on_the_results": {"known_limit": "Where our DFT code holds a lanthanide's 4f shell in the core, it uses pslibrary's PAW files with an added f projector. That projector was set by agreement with VASP, so a repeat in VASP isn't wholly independent. "}, "run_times": ["melt and quench of 2 cells with the learned potential PET-MAD, 64 runs (161 atoms): 2,192 to 5,043 s each on 4 vCPUs (AMD EPYC, Intel Xeon).", "r²SCAN relaxation in our DFT code, 128 runs (161 atoms): 113 to 1,314 s each on 16 vCPUs (AMD EPYC, Intel Xeon).", "HSE06 single point in our DFT code, 4 runs (161 atoms): 537 to 1,134 s each on 16 vCPUs (AMD EPYC, Intel Xeon)."]}